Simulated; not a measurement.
{"formula": "Pd2GeAs", "space_group": "Pmc2_1", "property": "relaxed structure and formation energy", "method": {"name": "r²SCAN", "program": "dft", "known_error": "On compounds other than oxides and halides in our tests, it missed measured formation enthalpies by 0.06 eV per atom and volumes by 1.6% on average. Its competing phases and elements may have used any of our builds. Put on one zero, their energies agreed within 0.13 meV per atom in nine of ten, but about one magnetic run in fifty ended in another state."}, "notes": ["A learned potential took the relaxation's first steps, and DFT finished it. No distortion of lower symmetry was looked for, except any that an order of spins or orbitals brings, so the crystal may be unstable against one.", "The hull is built from a list of measured and predicted phases of these elements, in the same method. Most of those were relaxed by a learned potential and then loosely by DFT, which in a few left the potential's cell as it was.", "In our tests the cohesive energies of 22 transition metals missed by 0.4 eV per atom on average, and a compound carries its elements' errors in proportion.", "The states at the Fermi level are averaged over about 0.1 eV.", "A label such as Pd1 counts that element's sites, in the structure's order.", "Our list of phases has no other structure of this formula, so none was compared."], "structure": {"cell": {"a": 3.702, "b": 6.296, "c": 5.724}, "sites": [["Pd", "2a", 0, 0.0558, 0], ["Pd", "2b", 0.5, 0.4472, 0.0119], ["Ge", "2a", 0, 0.3327, 0.3166], ["As", "2b", 0.5, 0.1696, 0.699]], "relaxed_in": "r²SCAN", "before_relaxation": {"source": "a calculated one from the Open Quantum Materials Database", "space_group": "Pmc2_1", "cell": {"a": 3.72, "b": 6.354, "c": 5.788}, "sites": [["Pd", "2a", 0, 0.0558, 0], ["Pd", "2b", 0.5, 0.4455, 0.0104], ["Ge", "2a", 0, 0.3329, 0.3148], ["As", "2b", 0.5, 0.1699, 0.6972]]}}, "values": {"formation_energy_eV_per_atom": -0.348, "energy_above_hull_meV_per_atom": 82, "cohesive_energy_eV_per_atom": 4.09, "band_gap_eV": 0.0, "states_at_fermi_level_per_eV_per_atom": 0.43, "unenhanced_sommerfeld_coefficient_mJ_per_K2_per_mol_of_atoms": 1.01, "density_g_per_cm3": 8.97, "volume_Å3_per_atom": 16.68, "magnetic_order": "none", "dimensions_of_bonding": 3, "is_polar": true, "nearest_neighbours_Å": {"Pd–As": 2.5, "Pd–Ge": 2.51}, "neighbours": {"Pd1": "2 Ge at 2.51 and 2.66 Å, 4 As (2 at 2.60 and 2 at 2.63 Å) and 4 Pd (2 at 2.95 and 2 at 3.08 Å)", "Pd2": "2 As at 2.50 and 2.64 Å, 4 Ge (2 at 2.57 and 2 at 2.64 Å) and 4 Pd (2 at 2.94 and 2 at 3.08 Å)", "Ge": "6 Pd at 2.51 to 2.66 Å and 2 As at 3.05 Å", "As": "6 Pd at 2.50 to 2.64 Å and 2 Ge at 3.05 Å"}, "shortest_distances_of_other_pairs_Å": {"Ge–Ge": 3.55}, "lowest_mixture_of_other_formulas": [{"formula": "PdAs2", "space_group": "Pa-3", "share_of_atoms": 0.375, "formation_energy_eV_per_atom": -0.345, "structure_is_from": "the Materials Project"}, {"formula": "Pd2Ge", "space_group": "P-62m", "share_of_atoms": 0.375, "formation_energy_eV_per_atom": -0.522, "structure_is_from": "the Materials Project"}, {"formula": "PdGe", "space_group": "Pnma", "share_of_atoms": 0.25, "formation_energy_eV_per_atom": -0.418, "structure_is_from": "the Materials Project"}], "energy_above_that_mixture_meV_per_atom": 82}, "notes_on_the_results": {"notes": ["Through its 4 As, Pd1 shares edges with 4 Pd, and corners with 12 Pd (Pd–As–Pd 74 to 134°). Through its 2 As, Pd2 shares corners with 10 Pd (Pd–As–Pd 70 to 134°). That count leaves out Ge.", "The formation energy is relative to fcc Pd (ferromagnetic in r²SCAN, unlike the real metal; the moments lower that metal by about 10 meV per Pd atom), diamond Ge and black As (not its usual form).", "No lower state came from starting with parallel spins."]}, "run_times": {"relaxation_and_ground_state": ["The learned potential PET-MAD, first guess at the structure, which DFT may not use (8 atoms): 12 s on 4 vCPUs (AMD EPYC).", "r²SCAN single point, 5 runs (8 atoms): from 7 s (72 k-points, spin-polarised) to 27 s (700 k-points) on 4 vCPUs (AMD EPYC), summing to 69 s.", "r²SCAN relaxation, 2 runs (8 atoms): 11 s (300 k-points, 6 steps) and 21 s (700 k-points, 5 steps) on 16 vCPUs (Intel Xeon).", "r²SCAN single point with band energies (8 atoms, 320 k-points, bands at 300 k-points): 15 s on 16 vCPUs (AMD EPYC).", "Together these used 18 vCPU-minutes."]}}